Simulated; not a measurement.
{"material": "amorphous BLaO₃ on GaSb", "family": "amorphous insulators on silicon, germanium and other cubic channels", "design": {"channel": "GaSb", "host": "La", "guest": "B", "share": 0.5, "nitrogen": 0}, "what": "one cell of amorphous BLaO₃", "formula": "La21B21O63", "method": "Quenched from the melt with the learned potential PET-MAD, which also gave the vibrations, and relaxed with its cell in r²SCAN (our DFT code). The gap with vibrations is from one snapshot, so its difference from the gap at rest is noisy. A gap is at Γ. It passes over one filled level for every 20 anions, and up to as many empty ones that are spread over fewer than ten atoms. The optical permittivity is from r²SCAN in VASP.", "check_against_measurements": {"summary": "This method failed its check, against internal photoemission from one group on 12 channels and photoemission from seven groups on silicon. Between channels, a change in the insulator's conduction edge over the channel's valence edge was 0.68 eV off (root mean square), where 0.5 was allowed and predicting no change gives 0.70. A change of insulator was 0.69 eV off for electrons, against 0.64, and 0.87 for holes, against 0.92. Without silica, both were about twice as far off as predicting no change. Against internal photoemission, the conduction edges of insulators other than silica lay 0.5 eV too low on silicon, on average, and 0.5 eV too high on germanium. Barriers for holes were 0.7 eV too high on average, and Al₂O₃'s and HfO₂'s on silicon 0.9 to 2.3 eV too high. Nine of the alloy channels weren't compared, SiGe among them. The channel's gap, which the barrier for electrons subtracts, is unchecked, as are the density, the permittivity and the bonds.", "properties": {}}, "caveats": ["By our own rule, a cell is partly crystallised if its cations' strongest Bragg peak is over half a perfect crystal's. Glassy ones have 0.15 to 0.4 of it, and some lie between.", "The hybrid's gaps of these glasses can miss those of real films by about 2 eV either way. Silica's is 9.9 eV against a measured 8.9 (Afanas'ev and Stesmans, 2000)."], "quench_ps": 13.8, "partly_crystallised": false, "density_g_cm3": 4.913, "optical_permittivity_zz": 3.445, "gap_ev": {"r2scan": 4.574, "hse06": 5.793, "dielectric_dependent_pbe0": 6.937, "dielectric_dependent_pbe0_with_vibrations": 6.801}, "cations": {"B": {"anions_around": 3.048, "median_bond_angstrom": 1.38}, "La": {"anions_around": 7.905, "median_bond_angstrom": 2.547}}, "largest_force_left_ev_angstrom": 0.038, "structure_from_learned_potential": {"lattice_angstrom": [[11.305, 0.0, 0.0], [0.0, 11.305, 0.0], [0.0, 0.0, 11.305]], "sites_fractional": [["O", 0.2928, 0.8377, 0.5283], ["B", 0.9442, 0.7026, 0.7561], ["La", 0.2563, 0.5876, 0.1891], ["La", 0.6319, 0.5571, 0.9311], ["B", 0.7411, 0.1754, 0.5907], ["B", 0.2713, 0.9425, 0.4723], ["O", 0.8357, 0.8167, 0.0335], ["O", 0.9415, 0.2192, 0.8529], ["O", 0.9543, 0.1192, 0.2384], ["O", 0.6565, 0.816, 0.687], ["O", 0.8224, 0.3738, 0.2194], ["O", 0.2351, 0.5529, 0.8239], ["La", 0.0879, 0.7629, 0.4904], ["La", 0.4066, 0.9961, 0.8673], ["O", 0.7352, 0.8348, 0.4583], ["La", 0.197, 0.441, 0.4731], ["B", 0.7426, 0.352, 0.1277], ["La", 0.7097, 0.6416, 0.5483], ["B", 0.5453, 0.4679, 0.658], ["B", 0.6068, 0.799, 0.7954], ["O", 0.3495, 0.5823, 0.4792], ["O", 0.5583, 0.3572, 0.9079], ["O", 0.7927, 0.5019, 0.8069], ["O", 0.4671, 0.6061, 0.3062], ["O", 0.2866, 0.3912, 0.2643], ["B", 0.8727, 0.7016, 0.0631], ["La", 0.673, 0.3604, 0.3722], ["O", 0.3136, 0.1618, 0.9535], ["O", 0.2919, 0.7989, 0.2322], ["La", 0.0071, 0.1249, 0.4483], ["O", 0.156, 0.2544, 0.3568], ["O", 0.5511, 0.1855, 0.3998], ["La", 0.5455, 0.9198, 0.5066], ["O", 0.0541, 0.448, 0.7571], ["O", 0.0398, 0.6483, 0.8095], ["La", 0.35, 0.6947, 0.6857], ["O", 0.1398, 0.9782, 0.0854], ["B", 0.4442, 0.6318, 0.4258], ["La", 0.4444, 0.1834, 0.5913], ["O", 0.9196, 0.9328, 0.4572], ["O", 0.9403, 0.1193, 0.6644], ["O", 0.4477, 0.1483, 0.2195], ["O", 0.8078, 0.6014, 0.0457], ["La", 0.4173, 0.2951, 0.0733], ["B", 0.849, 0.8409, 0.4212], ["O", 0.8922, 0.7826, 0.8336], ["O", 0.5754, 0.0343, 0.9762], ["O", 0.1197, 0.1965, 0.746], ["O", 0.2638, 0.2861, 0.619], ["B", 0.5162, 0.3075, 0.808], ["La", 0.8478, 0.9302, 0.6696], ["O", 0.0828, 0.9841, 0.8426], ["O", 0.1053, 0.578, 0.3452], ["O", 0.3568, 0.0249, 0.4451], ["La", 0.6151, 0.9026, 0.1154], ["B", 0.2452, 0.5128, 0.9411], ["O", 0.0617, 0.2982, 0.5706], ["B", 0.5244, 0.1112, 0.306], ["La", 0.0945, 0.8149, 0.9758], ["O", 0.4005, 0.9037, 0.0857], ["O", 0.2313, 0.8503, 0.7877], ["O", 0.6236, 0.3527, 0.1559], ["B", 0.5813, 0.6271, 0.2507], ["O", 0.2786, 0.7358, 0.0345], ["O", 0.7947, 0.9612, 0.8767], ["O", 0.2148, 0.2263, 0.1567], ["O", 0.7262, 0.2458, 0.6896], ["O", 0.9107, 0.6992, 0.6409], ["O", 0.7698, 0.0777, 0.1214], ["O", 0.6763, 0.5872, 0.3149], ["B", 0.7985, 0.841, 0.9087], ["La", 0.9445, 0.4594, 0.9372], ["B", 0.2159, 0.2908, 0.2588], ["La", 0.8769, 0.3875, 0.6437], ["O", 0.8026, 0.2259, 0.4943], ["O", 0.3519, 0.49, 0.9954], ["O", 0.7852, 0.3331, 0.0161], ["O", 0.5813, 0.68, 0.1437], ["O", 0.484, 0.3723, 0.7071], ["O", 0.595, 0.4515, 0.5498], ["O", 0.5514, 0.5721, 0.7171], ["O", 0.1614, 0.962, 0.4187], ["O", 0.9829, 0.687, 0.1109], ["B", 0.1506, 0.2637, 0.6487], ["B", 0.1196, 0.5555, 0.7493], ["B", 0.3277, 0.8114, 0.1161], ["La", 0.7162, 0.1589, 0.898], ["O", 0.5144, 0.7073, 0.4892], ["O", 0.9029, 0.7435, 0.3741], ["O", 0.4437, 0.0034, 0.666], ["O", 0.5084, 0.189, 0.797], ["O", 0.6814, 0.7799, 0.8951], ["O", 0.1563, 0.597, 0.6323], ["B", 0.1321, 0.9141, 0.754], ["B", 0.8613, 0.0985, 0.1811], ["O", 0.0707, 0.8954, 0.6527], ["O", 0.5678, 0.9969, 0.3017], ["B", 0.9959, 0.1718, 0.7556], ["La", 0.1197, 0.1479, 0.9799], ["La", 0.9035, 0.5601, 0.2814], ["La", 0.2758, 0.0213, 0.2337], ["O", 0.8367, 0.4859, 0.4684], ["O", 0.6946, 0.0638, 0.5889], ["O", 0.4897, 0.7906, 0.8183], ["O", 0.1448, 0.5004, 0.0107]]}, "structure_after_r2scan": {"lattice_angstrom": [[11.735, -0.1, 0.134], [-0.1, 11.17, -0.116], [0.134, -0.116, 10.71]], "sites_fractional": [["O", 0.3009, 0.8395, 0.5445], ["B", 0.9374, 0.6969, 0.7593], ["La", 0.2834, 0.5707, 0.222], ["La", 0.658, 0.5634, 0.9209], ["B", 0.7538, 0.1636, 0.5503], ["B", 0.287, 0.9489, 0.4919], ["O", 0.8027, 0.8168, 0.0434], ["O", 0.9816, 0.2385, 0.9234], ["O", 0.9417, 0.1014, 0.1807], ["O", 0.6898, 0.8205, 0.6656], ["O", 0.8216, 0.3691, 0.1608], ["O", 0.2011, 0.5345, 0.8505], ["La", 0.0949, 0.7693, 0.4868], ["La", 0.4013, 0.0018, 0.8626], ["O", 0.7436, 0.843, 0.4068], ["La", 0.1865, 0.4405, 0.509], ["B", 0.7262, 0.352, 0.0877], ["La", 0.7274, 0.6444, 0.5175], ["B", 0.5449, 0.4888, 0.6361], ["B", 0.6186, 0.8089, 0.7665], ["O", 0.3559, 0.5786, 0.4706], ["O", 0.4871, 0.4577, 0.9129], ["O", 0.814, 0.4955, 0.7792], ["O", 0.4869, 0.5868, 0.3], ["O", 0.2676, 0.3672, 0.3019], ["B", 0.8646, 0.7165, 0.0786], ["La", 0.6887, 0.3507, 0.3524], ["O", 0.3108, 0.1256, 0.0175], ["O", 0.337, 0.7842, 0.2344], ["La", 0.0221, 0.1129, 0.3916], ["O", 0.0663, 0.3419, 0.327], ["O", 0.5844, 0.1583, 0.4139], ["La", 0.5741, 0.932, 0.5152], ["O", 0.0574, 0.4482, 0.7126], ["O", 0.0254, 0.6391, 0.8175], ["La", 0.3587, 0.6942, 0.6809], ["O", 0.1579, 0.9375, 0.1209], ["B", 0.4568, 0.6251, 0.4226], ["La", 0.4565, 0.2199, 0.5884], ["O", 0.9358, 0.921, 0.4422], ["O", 0.9067, 0.162, 0.7342], ["O", 0.4582, 0.1751, 0.2444], ["O", 0.8319, 0.6013, 0.0468], ["La", 0.426, 0.2895, 0.0643], ["B", 0.8588, 0.8313, 0.4037], ["O", 0.8754, 0.7711, 0.8405], ["O", 0.561, 0.0577, 0.9669], ["O", 0.1123, 0.1801, 0.7663], ["O", 0.2596, 0.2573, 0.6275], ["B", 0.464, 0.384, 0.8162], ["La", 0.8866, 0.9399, 0.6849], ["O", 0.0665, 0.9503, 0.8743], ["O", 0.1241, 0.5919, 0.3593], ["O", 0.3731, 0.0332, 0.486], ["La", 0.6152, 0.9055, 0.1017], ["B", 0.1944, 0.4982, 0.9749], ["O", 0.0719, 0.2441, 0.5601], ["B", 0.5291, 0.1091, 0.3126], ["La", 0.1156, 0.7728, 0.0001], ["O", 0.4162, 0.8797, 0.0556], ["O", 0.2367, 0.8568, 0.8044], ["O", 0.6188, 0.3574, 0.1428], ["B", 0.5963, 0.6146, 0.2382], ["O", 0.3027, 0.6986, 0.0355], ["O", 0.7835, 0.9608, 0.8802], ["O", 0.1733, 0.1809, 0.2418], ["O", 0.7, 0.2547, 0.6193], ["O", 0.9268, 0.7091, 0.6355], ["O", 0.7295, 0.0971, 0.1551], ["O", 0.6882, 0.576, 0.3002], ["B", 0.7859, 0.8378, 0.9094], ["La", 0.934, 0.445, 0.9331], ["B", 0.1698, 0.2995, 0.2837], ["La", 0.8867, 0.3682, 0.6188], ["O", 0.8303, 0.199, 0.4566], ["O", 0.2735, 0.431, 0.031], ["O", 0.7367, 0.3414, 0.9594], ["O", 0.5934, 0.6709, 0.128], ["O", 0.449, 0.4272, 0.6926], ["O", 0.5803, 0.4493, 0.5222], ["O", 0.5886, 0.5831, 0.7007], ["O", 0.189, 0.9675, 0.4225], ["O", 0.9613, 0.7331, 0.1423], ["B", 0.1501, 0.2243, 0.6514], ["B", 0.1131, 0.5576, 0.753], ["B", 0.3554, 0.785, 0.1069], ["La", 0.6836, 0.1464, 0.8295], ["O", 0.5195, 0.7085, 0.4869], ["O", 0.9029, 0.7177, 0.3885], ["O", 0.5242, 0.0667, 0.6943], ["O", 0.4634, 0.263, 0.8271], ["O", 0.6663, 0.7838, 0.8829], ["O", 0.1695, 0.6167, 0.6469], ["B", 0.1343, 0.9091, 0.7748], ["B", 0.8351, 0.1011, 0.1656], ["O", 0.0901, 0.9124, 0.659], ["O", 0.5339, 0.9863, 0.2908], ["B", 0.9966, 0.1918, 0.8059], ["La", 0.1136, 0.1095, 0.0264], ["La", 0.942, 0.5404, 0.2643], ["La", 0.3156, 0.0063, 0.233], ["O", 0.8404, 0.4697, 0.4467], ["O", 0.7416, 0.0493, 0.591], ["O", 0.5037, 0.8236, 0.7617], ["O", 0.1016, 0.5363, 0.0509]]}, "run_times": ["r²SCAN and HSE06 on the channel's crystal in our DFT code (8 atoms): 64 s on 16 vCPUs (AMD EPYC).", "melt, quench and vibrations of the glass with PET-MAD, 6 runs (105 atoms): 2,543 to 3,599 s each on 4 vCPUs (AMD EPYC).", "r²SCAN relaxation of the glass in our DFT code, 6 runs (105 atoms): 509 to 1,582 s each on 16 vCPUs (AMD EPYC, Intel Xeon).", "levels of the glass in our DFT code, once with HSE06 and twice with dielectric-dependent PBE0, 6 runs (105 atoms): 310 to 677 s each on 16 vCPUs (AMD EPYC, Intel Xeon).", "melt and quench of the insulator on the channel with PET-MAD, 10 runs (260 atoms): 975 to 1,771 s each on 16 vCPUs (AMD EPYC).", "r²SCAN relaxation of the stack in our DFT code, 10 runs (260 atoms): 369 to 1,044 s each on 16 vCPUs (AMD EPYC, Intel Xeon)."]}